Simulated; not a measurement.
{"material": "amorphous P₀.₇Al₀.₃O₂.₂ on GaN", "family": "amorphous insulators on GaN and silicon carbide", "design": {"channel": "GaN", "host": "P", "guest": "Al", "share": 0.3, "nitrogen": 0}, "what": "one periodic stack of amorphous P₀.₇Al₀.₃O₂.₂ and GaN(0001), with two interfaces", "formula": "Al11Ga120H18N120O88P25", "method": "Quenched from the melt with the learned potential PET-MAD, and partly relaxed in r²SCAN with the channel's inner planes held. The barriers use this stack's line-up, HSE06 edges for the channel, and dielectric-dependent PBE0 edges for the vibrating glass. The channel is two mirrored halves, whose backs are capped with hydrogen and face each other across a gap.", "check_against_measurements": {"summary": "Barriers for holes were compared with 18 photoemission values from three groups, mostly of simple oxides on GaN. A change of insulator within one group's values was 0.63 eV off, against 1.03 eV for predicting no change, but among the metal oxides alone it was hardly better than predicting no change. Barriers for electrons failed the same check (1.6 eV off, no better than no change), and oxynitrides, the interface's own dipole and the other properties are unchecked.", "properties": {"barrier for holes": {"bar": "missed, with an error in a change of 0.63 eV, where 0.5 was allowed and predicting no change gives 1.03", "least_change_taken_as_resolved": "0.65 eV"}}, "failed": {"barrier for electrons": "an error in a change of 1.63 eV, against a bar of 0.50 and 1.60 for predicting no change"}}, "known_limit": "Against 12 measured cases on GaN and SiC, ten of this method's conduction edges were within about 0.8 eV, as often high as low. MgO's was about 3 eV too low, and that of an oxide of Al and Ti 1.5 eV too high. So a change in the barrier for electrons between insulators was no better than predicting none.", "caveats": ["By our own rule, a cell is partly crystallised if its cations' strongest Bragg peak is over half a perfect crystal's. Glassy ones have 0.15 to 0.4 of it, and some lie between.", "The hybrid's gaps of these glasses can miss those of real films by about 2 eV either way. Silica's is 9.9 eV against a measured 8.9 (Afanas'ev and Stesmans, 2000), and MgO's barriers on GaN are 2.3 eV for holes and 0.1 for electrons, against a measured 1.2 and 2.8 (Supardan and colleagues, 2019)."], "quench_ps": 13.8, "partly_crystallised": false, "strongest_bragg_peak_of_the_cations": 0.231, "barriers_ev": {"electrons": 5.352, "holes": 0.638}, "r2scan_gap_at_one_k_point_ev": 0.67, "largest_force_left_ev_angstrom": 0.057, "structure_from_learned_potential": {"lattice_angstrom": [[9.567, 5.524, 0.0], [-9.567, 5.524, 0.0], [0.0, 0.0, 48.37]], "sites_fractional": [["Ga", 0.9997, 0.4975, 0.5806], ["Ga", 0.1688, 0.8361, 0.5794], ["Ga", 0.0007, 0.0075, 0.5803], ["Ga", 0.1713, 0.3326, 0.5793], ["Ga", 0.3413, 0.669, 0.5837], ["Ga", 0.3348, 0.1648, 0.5771], ["Ga", 0.5019, 0.5052, 0.5764], ["Ga", 0.6682, 0.8411, 0.58], ["Ga", 0.4988, 0.9976, 0.5797], ["Ga", 0.6694, 0.3337, 0.5798], ["Ga", 0.8354, 0.6669, 0.5791], ["Ga", 0.8324, 0.1655, 0.5792], ["N", 0.1692, 0.6657, 0.5694], ["N", 0.3343, 0.9983, 0.5646], ["N", 0.1693, 0.1662, 0.5657], ["N", 0.3342, 0.5005, 0.5666], ["N", 0.4978, 0.833, 0.5662], ["N", 0.5038, 0.3379, 0.5675], ["N", 0.6693, 0.6701, 0.5671], ["N", 0.8355, 0.003, 0.5659], ["N", 0.6639, 0.1653, 0.5664], ["N", 0.8354, 0.501, 0.5662], ["N", 0.0005, 0.8378, 0.5679], ["N", 0.0041, 0.333, 0.5669], ["Ga", 0.1678, 0.6663, 0.5276], ["Ga", 0.3339, 0.9991, 0.5255], ["Ga", 0.1663, 0.1662, 0.5258], ["Ga", 0.3325, 0.5006, 0.5262], ["Ga", 0.499, 0.8331, 0.5266], ["Ga", 0.501, 0.3337, 0.526], ["Ga", 0.6678, 0.6683, 0.5261], ["Ga", 0.8335, 0.0004, 0.5261], ["Ga", 0.6657, 0.1656, 0.5263], ["Ga", 0.834, 0.5, 0.5262], ["Ga", 0.0007, 0.8348, 0.5267], ["Ga", 0.0004, 0.3332, 0.5266], ["N", 0.0, 0.5, 0.5131], ["N", 0.1667, 0.8333, 0.5131], ["N", 0.0, 0.0, 0.5131], ["N", 0.1667, 0.3333, 0.5131], ["N", 0.3333, 0.6667, 0.5131], ["N", 0.3333, 0.1667, 0.5131], ["N", 0.5, 0.5, 0.5131], ["N", 0.6667, 0.8333, 0.5131], ["N", 0.5, 0.0, 0.5131], ["N", 0.6667, 0.3333, 0.5131], ["N", 0.8333, 0.6667, 0.5131], ["N", 0.8333, 0.1667, 0.5131], ["Ga", 0.0, 0.5, 0.4727], ["Ga", 0.1667, 0.8333, 0.4727], ["Ga", 0.0, 0.0, 0.4727], ["Ga", 0.1667, 0.3333, 0.4727], ["Ga", 0.3333, 0.6667, 0.4727], ["Ga", 0.3333, 0.1667, 0.4727], ["Ga", 0.5, 0.5, 0.4727], ["Ga", 0.6667, 0.8333, 0.4727], ["Ga", 0.5, 0.0, 0.4727], ["Ga", 0.6667, 0.3333, 0.4727], ["Ga", 0.8333, 0.6667, 0.4727], ["Ga", 0.8333, 0.1667, 0.4727], ["N", 0.1667, 0.6667, 0.4594], ["N", 0.3333, 1.0, 0.4594], ["N", 0.1667, 0.1667, 0.4594], ["N", 0.3333, 0.5, 0.4594], ["N", 0.5, 0.8333, 0.4594], ["N", 0.5, 0.3333, 0.4594], ["N", 0.6667, 0.6667, 0.4594], ["N", 0.8333, 1.0, 0.4594], ["N", 0.6667, 0.1667, 0.4594], ["N", 0.8333, 0.5, 0.4594], ["N", 0.0, 0.8333, 0.4594], ["N", 1.0, 0.3333, 0.4594], ["Ga", 0.1667, 0.6667, 0.419], ["Ga", 0.3333, 1.0, 0.419], ["Ga", 0.1667, 0.1667, 0.419], ["Ga", 0.3333, 0.5, 0.419], ["Ga", 0.5, 0.8333, 0.419], ["Ga", 0.5, 0.3333, 0.419], ["Ga", 0.6667, 0.6667, 0.419], ["Ga", 0.8333, 1.0, 0.419], ["Ga", 0.6667, 0.1667, 0.419], ["Ga", 0.8333, 0.5, 0.419], ["Ga", 0.0, 0.8333, 0.419], ["Ga", 1.0, 0.3333, 0.419], ["N", 0.0, 0.5, 0.4057], ["N", 0.1667, 0.8333, 0.4057], ["N", 0.0, 0.0, 0.4057], ["N", 0.1667, 0.3333, 0.4057], ["N", 0.3333, 0.6667, 0.4057], ["N", 0.3333, 0.1667, 0.4057], ["N", 0.5, 0.5, 0.4057], ["N", 0.6667, 0.8333, 0.4057], ["N", 0.5, 0.0, 0.4057], ["N", 0.6667, 0.3333, 0.4057], ["N", 0.8333, 0.6667, 0.4057], ["N", 0.8333, 0.1667, 0.4057], ["Ga", 0.0, 0.5, 0.3653], ["Ga", 0.1667, 0.8333, 0.3653], ["Ga", 0.0, 0.0, 0.3653], ["Ga", 0.1667, 0.3333, 0.3653], ["Ga", 0.3333, 0.6667, 0.3653], ["Ga", 0.3333, 0.1667, 0.3653], ["Ga", 0.5, 0.5, 0.3653], ["Ga", 0.6667, 0.8333, 0.3653], ["Ga", 0.5, 0.0, 0.3653], ["Ga", 0.6667, 0.3333, 0.3653], ["Ga", 0.8333, 0.6667, 0.3653], ["Ga", 0.8333, 0.1667, 0.3653], ["N", 0.1667, 0.6667, 0.3521], ["N", 0.3333, 1.0, 0.3521], ["N", 0.1667, 0.1667, 0.3521], ["N", 0.3333, 0.5, 0.3521], ["N", 0.5, 0.8333, 0.3521], ["N", 0.5, 0.3333, 0.3521], ["N", 0.6667, 0.6667, 0.3521], ["N", 0.8333, 1.0, 0.3521], ["N", 0.6667, 0.1667, 0.3521], ["N", 0.8333, 0.5, 0.3521], ["N", 0.0, 0.8333, 0.3521], ["N", 1.0, 0.3333, 0.3521], ["H", 0.3333, 1.0, 0.331], ["H", 0.1667, 0.1667, 0.331], ["H", 0.3333, 0.5, 0.331], ["H", 0.5, 0.8333, 0.331], ["H", 0.6667, 0.6667, 0.331], ["H", 0.6667, 0.1667, 0.331], ["H", 0.8333, 0.5, 0.331], ["H", 0.0, 0.8333, 0.331], ["H", 1.0, 0.3333, 0.331], ["Ga", 0.0038, 0.5079, 0.0008], ["Ga", 0.167, 0.8292, 0.9987], ["Ga", 0.9932, 0.9879, 0.9959], ["Ga", 0.176, 0.3459, 0.9976], ["Ga", 0.3405, 0.6688, 0.0038], ["Ga", 0.3355, 0.1709, 0.0049], ["Ga", 0.5118, 0.5084, 0.0012], ["Ga", 0.6718, 0.8446, 0.0017], ["Ga", 0.5014, 0.0006, 0.0012], ["Ga", 0.6783, 0.3349, 0.9978], ["Ga", 0.8311, 0.6643, 0.001], ["Ga", 0.8433, 0.1725, 0.0007], ["N", 0.1734, 0.6695, 0.014], ["N", 0.3331, 0.0013, 0.012], ["N", 0.1644, 0.168, 0.009], ["N", 0.3389, 0.4991, 0.0148], ["N", 0.5032, 0.8388, 0.015], ["N", 0.5089, 0.3352, 0.0114], ["N", 0.6675, 0.6768, 0.0149], ["N", 0.8427, 0.0072, 0.0137], ["N", 0.6706, 0.1666, 0.0127], ["N", 0.8328, 0.4974, 0.0143], ["N", 0.0038, 0.831, 0.013], ["N", 0.0104, 0.3423, 0.0127], ["Ga", 0.1669, 0.6669, 0.0541], ["Ga", 0.3327, 0.9981, 0.0539], ["Ga", 0.1637, 0.1665, 0.0529], ["Ga", 0.3334, 0.499, 0.0543], ["Ga", 0.5011, 0.834, 0.0547], ["Ga", 0.5033, 0.3351, 0.0538], ["Ga", 0.6669, 0.6684, 0.0544], ["Ga", 0.8351, 0.001, 0.0537], ["Ga", 0.6678, 0.1672, 0.0534], ["Ga", 0.833, 0.4995, 0.054], ["Ga", 0.0004, 0.8331, 0.0531], ["Ga", 0.0021, 0.3353, 0.0534], ["N", 0.0, 0.5, 0.0669], ["N", 0.1667, 0.8333, 0.0669], ["N", 0.0, 0.0, 0.0669], ["N", 0.1667, 0.3333, 0.0669], ["N", 0.3333, 0.6667, 0.0669], ["N", 0.3333, 0.1667, 0.0669], ["N", 0.5, 0.5, 0.0669], ["N", 0.6667, 0.8333, 0.0669], ["N", 0.5, 0.0, 0.0669], ["N", 0.6667, 0.3333, 0.0669], ["N", 0.8333, 0.6667, 0.0669], ["N", 0.8333, 0.1667, 0.0669], ["Ga", 0.0, 0.5, 0.1074], ["Ga", 0.1667, 0.8333, 0.1074], ["Ga", 0.0, 0.0, 0.1074], ["Ga", 0.1667, 0.3333, 0.1074], ["Ga", 0.3333, 0.6667, 0.1074], ["Ga", 0.3333, 0.1667, 0.1074], ["Ga", 0.5, 0.5, 0.1074], ["Ga", 0.6667, 0.8333, 0.1074], ["Ga", 0.5, 0.0, 0.1074], ["Ga", 0.6667, 0.3333, 0.1074], ["Ga", 0.8333, 0.6667, 0.1074], ["Ga", 0.8333, 0.1667, 0.1074], ["N", 0.1667, 0.6667, 0.1206], ["N", 0.3333, 1.0, 0.1206], ["N", 0.1667, 0.1667, 0.1206], ["N", 0.3333, 0.5, 0.1206], ["N", 0.5, 0.8333, 0.1206], ["N", 0.5, 0.3333, 0.1206], ["N", 0.6667, 0.6667, 0.1206], ["N", 0.8333, 1.0, 0.1206], ["N", 0.6667, 0.1667, 0.1206], ["N", 0.8333, 0.5, 0.1206], ["N", 0.0, 0.8333, 0.1206], ["N", 1.0, 0.3333, 0.1206], ["Ga", 0.1667, 0.6667, 0.1611], ["Ga", 0.3333, 1.0, 0.1611], ["Ga", 0.1667, 0.1667, 0.1611], ["Ga", 0.3333, 0.5, 0.1611], ["Ga", 0.5, 0.8333, 0.1611], ["Ga", 0.5, 0.3333, 0.1611], ["Ga", 0.6667, 0.6667, 0.1611], ["Ga", 0.8333, 1.0, 0.1611], ["Ga", 0.6667, 0.1667, 0.1611], ["Ga", 0.8333, 0.5, 0.1611], ["Ga", 0.0, 0.8333, 0.1611], ["Ga", 1.0, 0.3333, 0.1611], ["N", 0.0, 0.5, 0.1743], ["N", 0.1667, 0.8333, 0.1743], ["N", 0.0, 0.0, 0.1743], ["N", 0.1667, 0.3333, 0.1743], ["N", 0.3333, 0.6667, 0.1743], ["N", 0.3333, 0.1667, 0.1743], ["N", 0.5, 0.5, 0.1743], ["N", 0.6667, 0.8333, 0.1743], ["N", 0.5, 0.0, 0.1743], ["N", 0.6667, 0.3333, 0.1743], ["N", 0.8333, 0.6667, 0.1743], ["N", 0.8333, 0.1667, 0.1743], ["Ga", 0.0, 0.5, 0.2148], ["Ga", 0.1667, 0.8333, 0.2148], ["Ga", 0.0, 0.0, 0.2148], ["Ga", 0.1667, 0.3333, 0.2148], ["Ga", 0.3333, 0.6667, 0.2148], ["Ga", 0.3333, 0.1667, 0.2148], ["Ga", 0.5, 0.5, 0.2148], ["Ga", 0.6667, 0.8333, 0.2148], ["Ga", 0.5, 0.0, 0.2148], ["Ga", 0.6667, 0.3333, 0.2148], ["Ga", 0.8333, 0.6667, 0.2148], ["Ga", 0.8333, 0.1667, 0.2148], ["N", 0.1667, 0.6667, 0.228], ["N", 0.3333, 1.0, 0.228], ["N", 0.1667, 0.1667, 0.228], ["N", 0.3333, 0.5, 0.228], ["N", 0.5, 0.8333, 0.228], ["N", 0.5, 0.3333, 0.228], ["N", 0.6667, 0.6667, 0.228], ["N", 0.8333, 1.0, 0.228], ["N", 0.6667, 0.1667, 0.228], ["N", 0.8333, 0.5, 0.228], ["N", 0.0, 0.8333, 0.228], ["N", 1.0, 0.3333, 0.228], ["H", 0.3333, 1.0, 0.2491], ["H", 0.1667, 0.1667, 0.2491], ["H", 0.3333, 0.5, 0.2491], ["H", 0.5, 0.8333, 0.2491], ["H", 0.6667, 0.6667, 0.2491], ["H", 0.6667, 0.1667, 0.2491], ["H", 0.8333, 0.5, 0.2491], ["H", 0.0, 0.8333, 0.2491], ["H", 1.0, 0.3333, 0.2491], ["O", 0.3322, 0.4964, 0.8656], ["O", 0.667, 0.8651, 0.616], ["P", 0.9431, 0.6227, 0.8525], ["O", 0.0973, 0.8696, 0.7342], ["O", 0.7635, 0.5548, 0.6644], ["P", 0.3064, 0.1512, 0.6698], ["P", 0.396, 0.8259, 0.8217], ["O", 0.6904, 0.1069, 0.9308], ["O", 0.2167, 0.7229, 0.6681], ["O", 0.1379, 0.9176, 0.7944], ["P", 0.5986, 0.9664, 0.9468], ["O", 0.1714, 0.1249, 0.6519], ["O", 0.1535, 0.2644, 0.8524], ["O", 0.6609, 0.1997, 0.8148], ["P", 0.7426, 0.8183, 0.6797], ["P", 0.4606, 0.5328, 0.7657], ["Al", 0.0258, 0.4749, 0.8995], ["P", 0.824, 0.3263, 0.6279], ["O", 0.6988, 0.3029, 0.9597], ["O", 0.4552, 0.9828, 0.6181], ["O", 0.3547, 0.1423, 0.614], ["O", 0.159, 0.0337, 0.8587], ["O", 0.3589, 0.4073, 0.7805], ["O", 0.3902, 0.6695, 0.967], ["O", 0.4293, 0.2874, 0.6658], ["O", 0.5801, 0.5096, 0.7509], ["Al", 0.9598, 0.3136, 0.6778], ["O", 0.9668, 0.0435, 0.7804], ["P", 0.1263, 0.12, 0.8415], ["O", 0.2421, 0.0992, 0.698], ["O", 0.7464, 0.5983, 0.802], ["O", 0.2374, 0.3516, 0.7159], ["O", 0.3815, 0.647, 0.6186], ["O", 0.0559, 0.4819, 0.6902], ["P", 0.1012, 0.1922, 0.6346], ["O", 0.8507, 0.6586, 0.6172], ["O", 0.9388, 0.738, 0.8664], ["O", 0.5993, 0.785, 0.6699], ["O", 0.7612, 0.9856, 0.7356], ["O", 0.9966, 0.0711, 0.6164], ["O", 0.5587, 0.7365, 0.8826], ["P", 0.5705, 0.368, 0.7407], ["O", 0.7812, 0.4991, 0.8449], ["P", 0.7935, 0.2619, 0.9438], ["Al", 0.7665, 0.5774, 0.701], ["Al", 0.848, 0.7677, 0.9445], ["O", 0.3533, 0.883, 0.8446], ["O", 0.1234, 0.6216, 0.9221], ["O", 0.9675, 0.0572, 0.8324], ["O", 0.3089, 0.5973, 0.6968], ["O", 0.0495, 0.6665, 0.7642], ["P", 0.2355, 0.0736, 0.7898], ["O", 0.9432, 0.9294, 0.9611], ["O", 0.0174, 0.0711, 0.7253], ["O", 0.7716, 0.8573, 0.8095], ["P", 0.0558, 0.7166, 0.7345], ["O", 0.387, 0.1163, 0.7912], ["O", 0.0369, 0.2464, 0.6553], ["O", 0.8172, 0.1932, 0.6162], ["O", 0.4865, 0.9803, 0.9623], ["P", 0.2278, 0.3609, 0.88], ["O", 0.6843, 0.9316, 0.9662], ["O", 0.4828, 0.5161, 0.6967], ["O", 0.9857, 0.5327, 0.8699], ["O", 0.6824, 0.0411, 0.8515], ["P", 0.0642, 0.6772, 0.944], ["O", 0.7609, 0.6306, 0.9672], ["Al", 0.0016, 0.9456, 0.7526], ["P", 0.3328, 0.0038, 0.6262], ["O", 0.8205, 0.7967, 0.654], ["O", 0.6678, 0.4129, 0.7162], ["O", 0.6965, 0.7521, 0.9253], ["O", 0.1117, 0.385, 0.892], ["O", 0.2907, 0.7681, 0.7973], ["O", 0.1922, 0.8797, 0.617], ["O", 0.1792, 0.8025, 0.9609], ["P", 0.8753, 0.0614, 0.7161], ["O", 0.8249, 0.3164, 0.6591], ["O", 0.9682, 0.7214, 0.9305], ["O", 0.2213, 0.4154, 0.9589], ["O", 0.3954, 0.5738, 0.7408], ["O", 0.8845, 0.2342, 0.9638], ["O", 0.9859, 0.5553, 0.9651], ["P", 0.8765, 0.0092, 0.8054], ["O", 0.6245, 0.317, 0.7642], ["O", 0.5557, 0.3706, 0.8199], ["O", 0.1945, 0.102, 0.7606], ["O", 0.2055, 0.1599, 0.8117], ["Al", 0.5419, 0.7271, 0.6347], ["O", 0.609, 0.588, 0.8444], ["P", 0.3712, 0.5347, 0.9534], ["O", 0.4212, 0.2661, 0.7341], ["Al", 0.4826, 0.6319, 0.8525], ["O", 0.5387, 0.9458, 0.8064], ["O", 0.4738, 0.4905, 0.9638], ["O", 0.8005, 0.0955, 0.8041], ["Al", 0.2393, 0.1965, 0.7268], ["O", 0.2057, 0.3141, 0.6166], ["O", 0.6062, 0.5984, 0.6314], ["P", 0.6713, 0.5162, 0.8277], ["P", 0.3597, 0.5018, 0.7109], ["O", 0.6968, 0.3369, 0.6178], ["O", 0.5538, 0.6692, 0.7804], ["O", 0.2822, 0.2976, 0.8992], ["Al", 0.1228, 0.7462, 0.7966], ["O", 0.4374, 0.7155, 0.8287], ["O", 0.8398, 0.9756, 0.6863], ["O", 0.8718, 0.3532, 0.9199], ["O", 0.9262, 0.6264, 0.7173], ["Al", 0.735, 0.7293, 0.7837], ["P", 0.7547, 0.6415, 0.6411], ["P", 0.1838, 0.6279, 0.6913], ["O", 0.5357, 0.8545, 0.9235], ["Al", 0.5586, 0.2498, 0.7972], ["O", 0.8553, 0.7881, 0.7584], ["P", 0.6658, 0.0689, 0.8227], ["P", 0.5634, 0.732, 0.913], ["O", 0.425, 0.5914, 0.9228], ["O", 0.3253, 0.023, 0.6581], ["O", 0.7484, 0.7294, 0.7028], ["O", 0.0211, 0.6528, 0.8246], ["O", 0.9077, 0.2051, 0.7064], ["O", 0.1751, 0.6953, 0.7203], ["O", 0.9616, 0.4564, 0.6179]]}, "structure_after_r2scan": {"lattice_angstrom": [[9.567, 5.524, 0.0], [-9.567, 5.524, 0.0], [0.0, 0.0, 48.37]], "sites_fractional": [["Ga", 0.9968, 0.495, 0.5812], ["Ga", 0.1667, 0.8348, 0.5797], ["Ga", 0.9987, 0.0063, 0.5806], ["Ga", 0.1692, 0.3313, 0.58], ["Ga", 0.3381, 0.6673, 0.5833], ["Ga", 0.3335, 0.1641, 0.5775], ["Ga", 0.5013, 0.5047, 0.5782], ["Ga", 0.6661, 0.8393, 0.5802], ["Ga", 0.4966, 0.9968, 0.5802], ["Ga", 0.6674, 0.332, 0.5797], ["Ga", 0.8326, 0.6648, 0.58], ["Ga", 0.8305, 0.1642, 0.579], ["N", 0.1659, 0.664, 0.5694], ["N", 0.3326, 0.9975, 0.5648], ["N", 0.1678, 0.1653, 0.566], ["N", 0.3332, 0.4984, 0.567], ["N", 0.4963, 0.8329, 0.5663], ["N", 0.5021, 0.3372, 0.5678], ["N", 0.6678, 0.6686, 0.5672], ["N", 0.8336, 0.0015, 0.5659], ["N", 0.6617, 0.1636, 0.5662], ["N", 0.8339, 0.5001, 0.5664], ["N", 0.9979, 0.8358, 0.5683], ["N", 0.0026, 0.332, 0.567], ["Ga", 0.1672, 0.666, 0.5278], ["Ga", 0.3339, 0.9991, 0.5256], ["Ga", 0.1662, 0.1663, 0.5262], ["Ga", 0.3328, 0.5002, 0.5266], ["Ga", 0.499, 0.8334, 0.5268], ["Ga", 0.5009, 0.3341, 0.5264], ["Ga", 0.6673, 0.6677, 0.5265], ["Ga", 0.8333, 0.0002, 0.5263], ["Ga", 0.6652, 0.1653, 0.5264], ["Ga", 0.834, 0.5001, 0.5265], ["Ga", 1.0, 0.8344, 0.5271], ["Ga", 0.0005, 0.3333, 0.5267], ["N", 0.0, 0.5, 0.5131], ["N", 0.1667, 0.8333, 0.5131], ["N", 0.0, 0.0, 0.5131], ["N", 0.1667, 0.3333, 0.5131], ["N", 0.3333, 0.6667, 0.5131], ["N", 0.3333, 0.1667, 0.5131], ["N", 0.5, 0.5, 0.5131], ["N", 0.6667, 0.8333, 0.5131], ["N", 0.5, 0.0, 0.5131], ["N", 0.6667, 0.3333, 0.5131], ["N", 0.8333, 0.6667, 0.5131], ["N", 0.8333, 0.1667, 0.5131], ["Ga", 0.0, 0.5, 0.4727], ["Ga", 0.1667, 0.8333, 0.4727], ["Ga", 0.0, 0.0, 0.4727], ["Ga", 0.1667, 0.3333, 0.4727], ["Ga", 0.3333, 0.6667, 0.4727], ["Ga", 0.3333, 0.1667, 0.4727], ["Ga", 0.5, 0.5, 0.4727], ["Ga", 0.6667, 0.8333, 0.4727], ["Ga", 0.5, 0.0, 0.4727], ["Ga", 0.6667, 0.3333, 0.4727], ["Ga", 0.8333, 0.6667, 0.4727], ["Ga", 0.8333, 0.1667, 0.4727], ["N", 0.1667, 0.6667, 0.4594], ["N", 0.3333, 1.0, 0.4594], ["N", 0.1667, 0.1667, 0.4594], ["N", 0.3333, 0.5, 0.4594], ["N", 0.5, 0.8333, 0.4594], ["N", 0.5, 0.3333, 0.4594], ["N", 0.6667, 0.6667, 0.4594], ["N", 0.8333, 1.0, 0.4594], ["N", 0.6667, 0.1667, 0.4594], ["N", 0.8333, 0.5, 0.4594], ["N", 0.0, 0.8333, 0.4594], ["N", 1.0, 0.3333, 0.4594], ["Ga", 0.1667, 0.6667, 0.419], ["Ga", 0.3333, 1.0, 0.419], ["Ga", 0.1667, 0.1667, 0.419], ["Ga", 0.3333, 0.5, 0.419], ["Ga", 0.5, 0.8333, 0.419], ["Ga", 0.5, 0.3333, 0.419], ["Ga", 0.6667, 0.6667, 0.419], ["Ga", 0.8333, 1.0, 0.419], ["Ga", 0.6667, 0.1667, 0.419], ["Ga", 0.8333, 0.5, 0.419], ["Ga", 0.0, 0.8333, 0.419], ["Ga", 1.0, 0.3333, 0.419], ["N", 0.0, 0.5, 0.4057], ["N", 0.1667, 0.8333, 0.4057], ["N", 0.0, 0.0, 0.4057], ["N", 0.1667, 0.3333, 0.4057], ["N", 0.3333, 0.6667, 0.4057], ["N", 0.3333, 0.1667, 0.4057], ["N", 0.5, 0.5, 0.4057], ["N", 0.6667, 0.8333, 0.4057], ["N", 0.5, 0.0, 0.4057], ["N", 0.6667, 0.3333, 0.4057], ["N", 0.8333, 0.6667, 0.4057], ["N", 0.8333, 0.1667, 0.4057], ["Ga", 0.0, 0.5, 0.3653], ["Ga", 0.1667, 0.8333, 0.3653], ["Ga", 0.0, 0.0, 0.3653], ["Ga", 0.1667, 0.3333, 0.3653], ["Ga", 0.3333, 0.6667, 0.3653], ["Ga", 0.3333, 0.1667, 0.3653], ["Ga", 0.5, 0.5, 0.3653], ["Ga", 0.6667, 0.8333, 0.3653], ["Ga", 0.5, 0.0, 0.3653], ["Ga", 0.6667, 0.3333, 0.3653], ["Ga", 0.8333, 0.6667, 0.3653], ["Ga", 0.8333, 0.1667, 0.3653], ["N", 0.1667, 0.6667, 0.3521], ["N", 0.3333, 1.0, 0.3521], ["N", 0.1667, 0.1667, 0.3521], ["N", 0.3333, 0.5, 0.3521], ["N", 0.5, 0.8333, 0.3521], ["N", 0.5, 0.3333, 0.3521], ["N", 0.6667, 0.6667, 0.3521], ["N", 0.8333, 1.0, 0.3521], ["N", 0.6667, 0.1667, 0.3521], ["N", 0.8333, 0.5, 0.3521], ["N", 0.0, 0.8333, 0.3521], ["N", 1.0, 0.3333, 0.3521], ["H", 0.3333, 1.0, 0.331], ["H", 0.1667, 0.1667, 0.331], ["H", 0.3333, 0.5, 0.331], ["H", 0.5, 0.8333, 0.331], ["H", 0.6667, 0.6667, 0.331], ["H", 0.6667, 0.1667, 0.331], ["H", 0.8333, 0.5, 0.331], ["H", 0.0, 0.8333, 0.331], ["H", 1.0, 0.3333, 0.331], ["Ga", 0.0003, 0.5054, 0.0008], ["Ga", 0.1637, 0.8257, 0.998], ["Ga", 0.986, 0.9818, 0.996], ["Ga", 0.1722, 0.3438, 0.9978], ["Ga", 0.3389, 0.667, 0.0038], ["Ga", 0.3326, 0.169, 0.0042], ["Ga", 0.5123, 0.508, 0.9997], ["Ga", 0.6706, 0.8446, 0.0008], ["Ga", 0.4982, 0.9987, 0.0012], ["Ga", 0.6738, 0.3342, 0.9978], ["Ga", 0.827, 0.6612, 0.0005], ["Ga", 0.8383, 0.1716, 0.0006], ["N", 0.1712, 0.6676, 0.0138], ["N", 0.3292, 0.9989, 0.0119], ["N", 0.1605, 0.1644, 0.0088], ["N", 0.3377, 0.497, 0.0147], ["N", 0.5016, 0.8374, 0.0149], ["N", 0.5052, 0.3342, 0.0115], ["N", 0.6653, 0.6767, 0.0146], ["N", 0.8393, 0.0072, 0.0136], ["N", 0.6666, 0.1653, 0.013], ["N", 0.83, 0.4953, 0.0146], ["N", 0.0011, 0.8272, 0.0129], ["N", 0.0067, 0.34, 0.0127], ["Ga", 0.1667, 0.6668, 0.0539], ["Ga", 0.3322, 0.9979, 0.0537], ["Ga", 0.1631, 0.1661, 0.0527], ["Ga", 0.3336, 0.4989, 0.0541], ["Ga", 0.5011, 0.8339, 0.0545], ["Ga", 0.503, 0.3354, 0.0534], ["Ga", 0.6663, 0.6684, 0.054], ["Ga", 0.8343, 0.0009, 0.0535], ["Ga", 0.6672, 0.1671, 0.0533], ["Ga", 0.8326, 0.4993, 0.0539], ["Ga", 0.0, 0.8323, 0.0529], ["Ga", 0.0015, 0.3349, 0.0533], ["N", 0.0, 0.5, 0.0669], ["N", 0.1667, 0.8333, 0.0669], ["N", 0.0, 0.0, 0.0669], ["N", 0.1667, 0.3333, 0.0669], ["N", 0.3333, 0.6667, 0.0669], ["N", 0.3333, 0.1667, 0.0669], ["N", 0.5, 0.5, 0.0669], ["N", 0.6667, 0.8333, 0.0669], ["N", 0.5, 0.0, 0.0669], ["N", 0.6667, 0.3333, 0.0669], ["N", 0.8333, 0.6667, 0.0669], ["N", 0.8333, 0.1667, 0.0669], ["Ga", 0.0, 0.5, 0.1074], ["Ga", 0.1667, 0.8333, 0.1074], ["Ga", 0.0, 0.0, 0.1074], ["Ga", 0.1667, 0.3333, 0.1074], ["Ga", 0.3333, 0.6667, 0.1074], ["Ga", 0.3333, 0.1667, 0.1074], ["Ga", 0.5, 0.5, 0.1074], ["Ga", 0.6667, 0.8333, 0.1074], ["Ga", 0.5, 0.0, 0.1074], ["Ga", 0.6667, 0.3333, 0.1074], ["Ga", 0.8333, 0.6667, 0.1074], ["Ga", 0.8333, 0.1667, 0.1074], ["N", 0.1667, 0.6667, 0.1206], ["N", 0.3333, 1.0, 0.1206], ["N", 0.1667, 0.1667, 0.1206], ["N", 0.3333, 0.5, 0.1206], ["N", 0.5, 0.8333, 0.1206], ["N", 0.5, 0.3333, 0.1206], ["N", 0.6667, 0.6667, 0.1206], ["N", 0.8333, 1.0, 0.1206], ["N", 0.6667, 0.1667, 0.1206], ["N", 0.8333, 0.5, 0.1206], ["N", 0.0, 0.8333, 0.1206], ["N", 1.0, 0.3333, 0.1206], ["Ga", 0.1667, 0.6667, 0.1611], ["Ga", 0.3333, 1.0, 0.1611], ["Ga", 0.1667, 0.1667, 0.1611], ["Ga", 0.3333, 0.5, 0.1611], ["Ga", 0.5, 0.8333, 0.1611], ["Ga", 0.5, 0.3333, 0.1611], ["Ga", 0.6667, 0.6667, 0.1611], ["Ga", 0.8333, 1.0, 0.1611], ["Ga", 0.6667, 0.1667, 0.1611], ["Ga", 0.8333, 0.5, 0.1611], ["Ga", 0.0, 0.8333, 0.1611], ["Ga", 1.0, 0.3333, 0.1611], ["N", 0.0, 0.5, 0.1743], ["N", 0.1667, 0.8333, 0.1743], ["N", 0.0, 0.0, 0.1743], ["N", 0.1667, 0.3333, 0.1743], ["N", 0.3333, 0.6667, 0.1743], ["N", 0.3333, 0.1667, 0.1743], ["N", 0.5, 0.5, 0.1743], ["N", 0.6667, 0.8333, 0.1743], ["N", 0.5, 0.0, 0.1743], ["N", 0.6667, 0.3333, 0.1743], ["N", 0.8333, 0.6667, 0.1743], ["N", 0.8333, 0.1667, 0.1743], ["Ga", 0.0, 0.5, 0.2148], ["Ga", 0.1667, 0.8333, 0.2148], ["Ga", 0.0, 0.0, 0.2148], ["Ga", 0.1667, 0.3333, 0.2148], ["Ga", 0.3333, 0.6667, 0.2148], ["Ga", 0.3333, 0.1667, 0.2148], ["Ga", 0.5, 0.5, 0.2148], ["Ga", 0.6667, 0.8333, 0.2148], ["Ga", 0.5, 0.0, 0.2148], ["Ga", 0.6667, 0.3333, 0.2148], ["Ga", 0.8333, 0.6667, 0.2148], ["Ga", 0.8333, 0.1667, 0.2148], ["N", 0.1667, 0.6667, 0.228], ["N", 0.3333, 1.0, 0.228], ["N", 0.1667, 0.1667, 0.228], ["N", 0.3333, 0.5, 0.228], ["N", 0.5, 0.8333, 0.228], ["N", 0.5, 0.3333, 0.228], ["N", 0.6667, 0.6667, 0.228], ["N", 0.8333, 1.0, 0.228], ["N", 0.6667, 0.1667, 0.228], ["N", 0.8333, 0.5, 0.228], ["N", 0.0, 0.8333, 0.228], ["N", 1.0, 0.3333, 0.228], ["H", 0.3333, 1.0, 0.2491], ["H", 0.1667, 0.1667, 0.2491], ["H", 0.3333, 0.5, 0.2491], ["H", 0.5, 0.8333, 0.2491], ["H", 0.6667, 0.6667, 0.2491], ["H", 0.6667, 0.1667, 0.2491], ["H", 0.8333, 0.5, 0.2491], ["H", 0.0, 0.8333, 0.2491], ["H", 1.0, 0.3333, 0.2491], ["O", 0.302, 0.4789, 0.8701], ["O", 0.6619, 0.8568, 0.6163], ["P", 0.9049, 0.6018, 0.8535], ["O", 0.0657, 0.8484, 0.7361], ["O", 0.7399, 0.5359, 0.6652], ["P", 0.2931, 0.1422, 0.6714], ["P", 0.3653, 0.7996, 0.8249], ["O", 0.6733, 0.0987, 0.9306], ["O", 0.1782, 0.7007, 0.6703], ["O", 0.1055, 0.8962, 0.7961], ["P", 0.5841, 0.9576, 0.9466], ["O", 0.1639, 0.1207, 0.652], ["O", 0.1352, 0.2455, 0.8548], ["O", 0.6318, 0.1766, 0.8159], ["P", 0.7239, 0.8005, 0.6808], ["P", 0.4311, 0.5181, 0.7677], ["Al", 0.9999, 0.4614, 0.8996], ["P", 0.816, 0.3179, 0.6279], ["O", 0.6767, 0.2905, 0.9602], ["O", 0.4518, 0.9842, 0.6185], ["O", 0.3485, 0.1407, 0.6145], ["O", 0.1339, 0.0119, 0.8609], ["O", 0.3306, 0.3958, 0.7833], ["O", 0.3834, 0.6648, 0.967], ["O", 0.418, 0.2773, 0.6683], ["O", 0.5484, 0.492, 0.7527], ["Al", 0.9406, 0.2963, 0.6792], ["O", 0.9376, 0.0229, 0.7834], ["P", 0.1026, 0.0996, 0.8439], ["O", 0.2202, 0.0852, 0.6987], ["O", 0.7047, 0.5706, 0.8038], ["O", 0.2068, 0.3321, 0.7169], ["O", 0.3742, 0.6457, 0.6184], ["O", 0.0266, 0.4609, 0.6932], ["P", 0.0913, 0.1868, 0.6354], ["O", 0.8371, 0.6448, 0.6181], ["O", 0.8941, 0.7143, 0.867], ["O", 0.5831, 0.7709, 0.67], ["O", 0.7363, 0.9646, 0.7362], ["O", 0.9899, 0.0668, 0.6165], ["O", 0.5392, 0.7234, 0.8825], ["P", 0.538, 0.3501, 0.7426], ["O", 0.7458, 0.4729, 0.8463], ["P", 0.7727, 0.2529, 0.944], ["Al", 0.7386, 0.555, 0.7023], ["Al", 0.8213, 0.7429, 0.9448], ["O", 0.3265, 0.8506, 0.8494], ["O", 0.1049, 0.6085, 0.9219], ["O", 0.9431, 0.0387, 0.8353], ["O", 0.2789, 0.5796, 0.6983], ["O", 0.0186, 0.6454, 0.7663], ["P", 0.2065, 0.0515, 0.7916], ["O", 0.9079, 0.898, 0.964], ["O", 0.9937, 0.0523, 0.7275], ["O", 0.746, 0.8343, 0.8129], ["P", 0.0249, 0.6955, 0.7367], ["O", 0.3569, 0.0894, 0.7928], ["O", 0.0229, 0.2355, 0.6562], ["O", 0.8101, 0.1859, 0.6158], ["O", 0.4722, 0.9692, 0.9627], ["P", 0.195, 0.34, 0.8829], ["O", 0.6743, 0.9267, 0.9656], ["O", 0.4528, 0.5001, 0.6985], ["O", 0.9554, 0.5189, 0.871], ["O", 0.6552, 0.0295, 0.855], ["P", 0.0486, 0.6662, 0.9439], ["O", 0.7391, 0.6042, 0.968], ["Al", 0.9725, 0.9249, 0.7555], ["P", 0.3278, 0.0029, 0.6268], ["O", 0.8028, 0.7792, 0.655], ["O", 0.6341, 0.3929, 0.7178], ["O", 0.6729, 0.733, 0.926], ["O", 0.0718, 0.3589, 0.8923], ["O", 0.2599, 0.7517, 0.8007], ["O", 0.1891, 0.8778, 0.6171], ["O", 0.1644, 0.7935, 0.9602], ["P", 0.8525, 0.0419, 0.7174], ["O", 0.8118, 0.3037, 0.6591], ["O", 0.948, 0.7061, 0.9309], ["O", 0.2059, 0.4124, 0.9595], ["O", 0.3617, 0.554, 0.7426], ["O", 0.8679, 0.2298, 0.9637], ["O", 0.9733, 0.5464, 0.9655], ["P", 0.849, 0.9869, 0.8087], ["O", 0.5926, 0.2982, 0.766], ["O", 0.5193, 0.3404, 0.8218], ["O", 0.1654, 0.0823, 0.7628], ["O", 0.1797, 0.1385, 0.8141], ["Al", 0.5331, 0.7196, 0.6346], ["O", 0.5685, 0.5547, 0.8467], ["P", 0.3565, 0.5274, 0.9534], ["O", 0.3885, 0.2481, 0.7363], ["Al", 0.4489, 0.6067, 0.8543], ["O", 0.5092, 0.9214, 0.8105], ["O", 0.4564, 0.4785, 0.9631], ["O", 0.7701, 0.0704, 0.8076], ["Al", 0.2072, 0.1756, 0.7282], ["O", 0.194, 0.3113, 0.6175], ["O", 0.5925, 0.5862, 0.6302], ["P", 0.6328, 0.487, 0.8295], ["P", 0.329, 0.4836, 0.7126], ["O", 0.6897, 0.3295, 0.6175], ["O", 0.5265, 0.6574, 0.7811], ["O", 0.2448, 0.2799, 0.9039], ["Al", 0.091, 0.7255, 0.7986], ["O", 0.4019, 0.6836, 0.8294], ["O", 0.8226, 0.9567, 0.6875], ["O", 0.8468, 0.3466, 0.9202], ["O", 0.8966, 0.6042, 0.7192], ["Al", 0.7044, 0.7091, 0.7862], ["P", 0.7386, 0.6258, 0.6417], ["P", 0.1524, 0.6083, 0.6937], ["O", 0.5216, 0.8459, 0.9232], ["Al", 0.5276, 0.2251, 0.7986], ["O", 0.8258, 0.7683, 0.7611], ["P", 0.6365, 0.0483, 0.8258], ["P", 0.5443, 0.7201, 0.9128], ["O", 0.4043, 0.5813, 0.9227], ["O", 0.3157, 0.017, 0.6587], ["O", 0.7238, 0.7085, 0.7037], ["O", 0.9825, 0.633, 0.8257], ["O", 0.8836, 0.184, 0.7071], ["O", 0.1456, 0.6759, 0.7227], ["O", 0.9539, 0.4484, 0.6182]]}, "definitions": "The barrier for holes is the channel's valence edge less the insulator's, and that for electrons is the insulator's conduction edge less the channel's. By our own rule, the glass's valence edge passes over one filled level for every 20 anions, which in oxides usually puts it 0.2 to 0.7 eV under the highest, and with nitrogen can put it further. Its conduction edge passes over up to as many empty levels that are spread over fewer than ten atoms.", "run_times": ["r²SCAN and HSE06 on the channel's crystal (4 atoms): 11 s on 16 vCPUs (Intel Xeon).", "melt, quench and vibrations of the glass with PET-MAD, 6 runs (115 atoms): 2,138 to 3,183 s each on 4 vCPUs (AMD EPYC).", "r²SCAN relaxation of the glass in the DFT code, 6 runs (115 atoms): 130 to 1,609 s each on 16 vCPUs (AMD EPYC, Intel Xeon).", "levels of the glass in the DFT code, once with HSE06 and twice with dielectric-dependent PBE0, 6 runs (115 atoms): 221 to 770 s each on 16 vCPUs (AMD EPYC, Intel Xeon).", "melt and quench of the insulator on the channel with PET-MAD, 10 runs (292 atoms): 754 to 2,223 s each on 16 vCPUs (AMD EPYC, Intel Xeon).", "r²SCAN relaxation of the stack in the DFT code, 10 runs (382 atoms): 511 to 1,239 s each on 16 vCPUs (AMD EPYC, Intel Xeon)."]}